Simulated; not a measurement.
{"formula": "C4H20MnN4Te2", "space_group": "C2/c", "property": "relaxed structure and formation energy", "method": {"name": "r²SCAN+rVV10", "program": "dft", "known_error": "On molecular and organic crystals with hydrogen in our tests, none with a Hubbard U, it put 14 formation energies 0.1 eV per atom below their measured enthalpies, and made volumes 5% too small, on average. Its competing phases and elements may have used one too. Put on one zero, their energies agreed within 0.13 meV per atom in nine of ten, but about one magnetic run in fifty ended in another state."}, "notes": ["The values with spin–orbit coupling rest on a further run, with no atom moved and the spins started along c. All the others leave it out.", "The hull is built from a list of measured and predicted phases of these elements, in the same method. Most of those were relaxed by a learned potential and then loosely by DFT, which in a few left the potential's cell as it was.", "In our tests the cohesive energies of 22 transition metals missed by 0.4 eV per atom on average, and a compound carries its elements' errors in proportion.", "The formation energy leaves out zero-point energy, which matters with so much hydrogen, and in our tests those of compounds rich in N–H bonds lay 0.06 to 0.19 eV per atom below their measured enthalpies.", "An organic compound can lie far above the hull and still keep, since its bonds change only over high barriers.", "The groups are judged by their atoms' distances, and leave out bonds to metals.", "A label such as N1 counts that element's sites, in the structure's order.", "Our list of phases has no other structure of this formula, so none was compared.", "Without a U, the gap in r²SCAN+rVV10 of a compound with moments on an open d shell can be several times too narrow.", "r²SCAN+rVV10 can choose the wrong magnetic order, or give one to a crystal that really has none."], "values": {"formation_energy_eV_per_atom": -0.252, "energy_above_hull_meV_per_atom": 59, "cohesive_energy_eV_per_atom": 3.65, "band_gap_eV": 1.48, "gap_is_direct": false, "least_direct_gap_eV": 1.56, "density_g_per_cm3": 2.37, "volume_Å3_per_atom": 9.81, "magnetic_order": "antiferromagnetic", "kind_of_order_is_decided_in_this_method": true, "net_moment_μB_per_formula_unit": 0.0, "formation_energy_with_spin_orbit_eV_per_atom": -0.251, "band_gap_with_spin_orbit_eV": 1.43, "covalent_groups_of_non_metals_per_formula_unit": {"CH5N": 4, "Te2": 1}, "dimensions_of_bonding": 1, "is_polar": false, "nearest_neighbours_Å": {"N–H": 1.02, "H–C": 1.09, "N–Mn": 2.27, "H–Te": 2.77}, "neighbours": {"N1 and N2": "2 H at 1.02 Å (105 to 106° apart), 1 C at 1.47 Å and 1 Mn at 2.27 to 2.28 Å (C–N–Mn 119 to 127°)", "H1, H3 and H4": "1 N at 1.02 Å", "H2": "1 N at 1.02 Å, facing 1 N at 2.88 Å (N–H···N 123°, beyond van der Waals contact)", "H5, H6, H7, H8, H9 and H10": "1 C at 1.09 to 1.10 Å", "Mn": "4 N (2 at 2.27 and 2 at 2.28 Å) and 2 Te at 2.99 Å [MnN₄Te₂ octahedron, angles 85 to 95°]", "C1 and C2": "3 H at 1.09 to 1.10 Å and 1 N at 1.47 Å", "Te": "3 H (1 at 2.77, 1 at 2.84 and 1 at 2.88 Å), 1 Te at 2.77 Å and 1 Mn at 2.99 Å (Te–Te–Mn 96°)"}, "shortest_distances_of_other_pairs_Å": {"Mn–C": 3.25}, "lowest_mixture_of_other_formulas": [{"formula": "NH3", "space_group": "P2_13", "share_of_atoms": 0.516, "formation_energy_eV_per_atom": -0.365, "structure_is_from": "the Materials Project"}, {"formula": "CH4", "space_group": "I-43m", "share_of_atoms": 0.323, "formation_energy_eV_per_atom": -0.258, "structure_is_from": "the Materials Project"}, {"formula": "MnTe2", "space_group": "P-3m1", "share_of_atoms": 0.097, "formation_energy_eV_per_atom": -0.41, "structure_is_by_analogy": true}, {"formula": "C", "share_of_atoms": 0.065}], "energy_above_that_mixture_meV_per_atom": 59}, "structure": {"cell": {"a": 17.486, "b": 6.2, "c": 11.919, "beta": 109.7}, "sites": [["N", "8f", 0.0644, 0.2031, 0.4008], ["N", "8f", 0.106, 0.2377, 0.0497], ["H", "8f", 0.0333, 0.3439, 0.3727], ["H", "8f", 0.0585, 0.1161, 0.3253], ["H", "8f", 0.0802, 0.3783, 0.0643], ["H", "8f", 0.1159, 0.259, 0.9706], ["H", "8f", 0.1639, 0.2978, 0.5506], ["H", "8f", 0.1714, 0.3805, 0.4118], ["H", "8f", 0.1733, 0.2064, 0.2316], ["H", "8f", 0.1859, 0.1055, 0.4559], ["H", "8f", 0.2133, 0.0625, 0.1366], ["H", "8f", 0.2265, 0.3455, 0.1504], ["Mn", "4a", 0, 0, 0], ["C", "8f", 0.1512, 0.2509, 0.4577], ["C", "8f", 0.1843, 0.2131, 0.1469], ["Te", "8f", 0.0692, 0.2737, 0.7178]], "relaxed_in": "r²SCAN+rVV10", "before_relaxation": {"source": "a calculated one from the Materials Project", "space_group": "C2/c", "cell": {"a": 18.01, "b": 6.548, "c": 12.344, "beta": 105.46}, "sites": [["N", "8f", 0.0638, 0.1911, 0.4001], ["N", "8f", 0.1021, 0.2284, 0.0428], ["H", "8f", 0.0324, 0.3216, 0.3762], ["H", "8f", 0.0574, 0.103, 0.3287], ["H", "8f", 0.0766, 0.3589, 0.0624], ["H", "8f", 0.1092, 0.253, 0.9639], ["H", "8f", 0.1575, 0.3016, 0.5297], ["H", "8f", 0.1646, 0.3594, 0.3908], ["H", "8f", 0.1693, 0.1816, 0.209], ["H", "8f", 0.1807, 0.1058, 0.4433], ["H", "8f", 0.2094, 0.0775, 0.1043], ["H", "8f", 0.2143, 0.3447, 0.1294], ["Mn", "4a", 0, 0, 0], ["C", "8f", 0.1462, 0.2439, 0.443], ["C", "8f", 0.178, 0.2083, 0.1255], ["Te", "8f", 0.0645, 0.2629, 0.7072]]}}, "notes_on_the_results": {"notes": ["DFT reaches this structure both by itself and after a learned potential has taken the relaxation's first steps. No distortion of lower symmetry was looked for, except any that an order of spins or orbitals brings, so the crystal may be unstable against one.", "The strongest bonds, judged by their lengths, form chains, and the shortest contact between those is H–H at 2.46 Å. Between atoms other than H it is C–C at 3.26 Å.", "The formation energy is relative to N₂ molecules, H₂ molecules, antiferromagnetic δ-Mn (lower in r²SCAN+rVV10 than its usual form), graphite and trigonal Te.", "The MnTe₂ in the mixture lies 5 meV per atom below a measured form, which is in space group Pa-3 (COD 1011352).", "The band gap is indirect, from the zone-boundary point k = (0.5, 0.5, −0.5) to a point near k = (0.56, 0.04, −0.5). The least direct gap lies at a point near k = (0.9, 0.1, −0.6). Here k is in the reciprocal axes of the conventional cell."]}, "run_times": {"relaxation_and_ground_state": ["The learned potential PET-OMat, first guess at the structure, which DFT may not use (62 atoms): 13 s on 4 vCPUs (Intel Xeon).", "r²SCAN+rVV10 single point, 19 runs (spin-polarised): from 11 s (62 atoms, 24 k-points, light settings) to 82 s (124 atoms, 50 k-points, light settings) on 16 vCPUs (AMD EPYC), summing to 9.1 min.", "r²SCAN+rVV10 relaxation, 8 runs (62 atoms, spin-polarised): from 13 s (15 k-points, 2 steps) to 59 s (16 k-points, 11 steps) on 16 vCPUs (AMD EPYC), summing to 4.7 min.", "r²SCAN+rVV10 single point with band energies, 4 runs (62 atoms, spin-polarised): from 21 s (15 k-points, bands at 20 k-points) to 95 s (72 k-points, bands at 94 k-points) on 16 vCPUs (AMD EPYC), summing to 4.0 min.", "r²SCAN+rVV10+SOC single point with band energies (62 atoms, 15 k-points, bands at 20 k-points): 4.7 min on 16 vCPUs (AMD EPYC).", "Together these used 6.0 vCPU-hours."]}}